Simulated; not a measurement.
{"reaction": "Nb(iBu)Cl4 → NbCl4 + iBu", "what": "Loss of iBu from tetrachloro(isobutyl)niobium as a radical, in the gas", "ligands": {"iBu": "isobutyl"}, "about": "Each species is calculated as one uncharged molecule in vacuum, in its lowest form found, whatever its form in a real solid, liquid or vapour. Molecules are chosen to fill series, and some have never been made.", "series": ["Loss of X from NbCl4X as a radical, in the gas"], "method": {"program": "The DFT code, in Gaussian basis sets, with all electrons and scalar relativity (X2C).", "structures": "Shapes, conformers and spins were searched with the learned potential OrbMol-v2. The lowest few of each spin were then relaxed in PBE0-D3(BJ), which also gave the harmonic vibrations. That used x2c-TZVPPall on C and H, and the energies' basis on other atoms.", "energies": "Single points on those structures, each with a search for lower electronic states, in x2c-TZVPPall (quadruple zeta from K on) with added diffuse functions, and with no counterpoise correction. Open shells are unrestricted, and so is a singlet where that lowers it. Each species has the spin that is lowest in ωB97M-V, which is the main method. ωB97M(2) is a double hybrid. Its second-order term can fail badly for a partly filled d shell, above all in the first row.", "CCSD(T)": "On restricted Hartree–Fock orbitals, in x2c-TZVPPall, plus MP2's change on going to x2c-QZVPPall with added diffuse functions. Hf to Hg instead have cc-pwCVTZ-PP and cc-pwCVQZ-PP, with core potentials. The valence is correlated, with any shells just under it, and the rest is frozen. It isn't extrapolated to a complete basis.", "thermal_terms": "An ideal gas at 1 bar, of rigid rotors with PBE0-D3(BJ)'s unscaled harmonic vibrations. The entropy of modes under about 100 cm⁻¹ is damped by Grimme's formula. Only one conformer counts, so entropies and free energies of floppy molecules are rough. All the methods share these terms, and the spin–orbit shift.", "charges_and_bond_orders": "Intrinsic charges and spin populations come from the DFT code's own form of intrinsic atomic orbitals, and bond orders are Wiberg–Mayer indices in similar orbitals.", "spin_orbit_coupling": "Its shift is that of self-consistent two-component PBE0, in a triple-zeta basis with spin–orbit core potentials on heavy atoms. A light degenerate radical has its first-order lowering instead, and a free F, Cl or Br atom has its hydride's shift plus that lowering (an atom's from the DFT code's built-in PBE atom)."}, "check_against_measurements": "This reaction counts as unchecked, as the check had too few cases like it. On 30 measured transition metals' bond enthalpies (nearly all to F, Cl or methyl, and none of them to Zr or Hf), ωB97M-V is off by a mean of 18 kJ/mol (4.8%), and passes the marks that were set beforehand.", "check_of_the_search": "Of 139 random reactions that were searched again, with 2.5 times the effort and other random starts, 0 of 263 species and 2 of 32 saddles came out over 4 kJ/mol lower. The largest fall in a barrier was 41 kJ/mol (13%). The reaction enthalpies moved by a mean of 0.1 kJ/mol (0.04%). That leaves out 1 whose repeat hadn't ended.", "products_less_reactants": {"enthalpy_at_298_K_kJ_per_mol": {"ωB97M-V": 149.9, "PBE0-D3(BJ)": 152.4, "r²SCAN-D4": 151.4, "ωB97M(2)": 167.5, "CCSD(T)": 167.9}, "agreement": "The 5 values agree on its sign. They span 18 kJ/mol, or 12% of ωB97M-V's.", "its_parts_kJ_per_mol": {"ωB97M-V electronic energy": 161.2, "spin–orbit shift": -0.2, "PBE0-D3(BJ) zero-point energy": -13.8, "heating to 298 K": 2.7}, "PBE0-D3(BJ)_entropy_at_298_K_J_per_mol_K": 206, "ωB97M-V_Gibbs_energy_at_1_bar_kJ_per_mol": {"298 K": 89, "500 K": 46, "700 K": 5}, "D3(BJ)_dispersion's_part_of_PBE0's_value_kJ_per_mol": 26.2}, "the_broken_bond_in_PBE0-D3(BJ)": {"ligand": "iBu", "distances_Å": {"Nb–C": 2.146}, "bond_order": 0.88, "relaxed_force_constant_N_per_m": 184, "ligand's_intrinsic_charge_e": -0.11, "ligand's_Bader_charge_e": -0.21, "electronic_energy_to_part_the_unrelaxed_fragments_kJ_per_mol": 268, "their_relaxation_afterwards_kJ_per_mol": {"the rest": -77, "the ligand": -26}}, "ceilings_on_the_rate": {"method": "A rough ceiling, as no path was searched: the equilibrium constant, times the rate at which the two products would rejoin if every collision of hard spheres 5 Å across did so, and at most kT/h. A barrier to rejoining, a change of spin or the need to line up makes the real rate lower, perhaps by powers of ten. It's the forward rate alone, in the high-pressure limit, so a small molecule at a reactor's pressure can be far slower, and a surface far faster. The rates aren't checked against measurements, and an error of 10 kJ/mol changes one 8-fold at 300 °C. The methods share their entropies, whose error can be tenfold too, and isn't in the spread.", "200 °C": {"log10_of_the_rate_per_s": {"ωB97M-V": 4.0, "PBE0-D3(BJ)": 3.8, "r²SCAN-D4": 3.9, "ωB97M(2)": 2.1, "CCSD(T)": 2.0}, "spread_across_methods_in_powers_of_ten": 2.0, "in_ωB97M-V": {"set_by": "the products' parting", "ΔH_kJ_per_mol": 149, "log10_of_the_prefactor_of_exp(−ΔH/RT)_per_s": 20.5}}, "300 °C": {"log10_of_the_rate_per_s": {"ωB97M-V": 6.9, "PBE0-D3(BJ)": 6.7, "r²SCAN-D4": 6.8, "ωB97M(2)": 5.3, "CCSD(T)": 5.2}, "spread_across_methods_in_powers_of_ten": 1.6, "in_ωB97M-V": {"set_by": "the products' parting", "ΔH_kJ_per_mol": 148, "log10_of_the_prefactor_of_exp(−ΔH/RT)_per_s": 20.4}}, "400 °C": {"log10_of_the_rate_per_s": {"ωB97M-V": 8.9, "PBE0-D3(BJ)": 8.7, "r²SCAN-D4": 8.8, "ωB97M(2)": 7.5, "CCSD(T)": 7.5}, "spread_across_methods_in_powers_of_ten": 1.4, "in_ωB97M-V": {"set_by": "the products' parting", "ΔH_kJ_per_mol": 147, "log10_of_the_prefactor_of_exp(−ΔH/RT)_per_s": 20.3}}}, "species": [{"species": "Nb(iBu)Cl4", "name": "tetrachloro(isobutyl)niobium", "formula": "C4H9Cl4Nb", "spin": "singlet", "starts_relaxed": {"by the learned potential": 32, "by DFT, until clearly higher": 1}, "in_PBE0-D3(BJ)": {"bonds_to_the_centre": [{"ligand": "iBu", "count": 1, "distances_Å": {"Nb–C": 2.146}, "bond_order": 0.88, "relaxed_force_constant_N_per_m": 184, "ligand's_intrinsic_charge_e": -0.11}, {"ligand": "Cl", "count": 3, "distances_Å": {"Nb–Cl": 2.306}, "bond_order": 0.96, "relaxed_force_constant_N_per_m": 210, "ligand's_intrinsic_charge_e": -0.31}, {"ligand": "Cl", "count": 1, "distances_Å": {"Nb–Cl": 2.26}, "bond_order": 1.07, "relaxed_force_constant_N_per_m": 259, "ligand's_intrinsic_charge_e": -0.24}], "angles_degrees": {"C–Nb–Cl": [84, 118, 127], "Cl–Nb–Cl": [92, 94, 115, 168]}, "centre's_charge_e": {"intrinsic": 1.3, "Bader": 2.32}, "dipole_moment_D": 2.76, "highest_filled_level_eV": -7.98, "orbital_gap_eV": 4.29, "zero_point_energy_kJ_per_mol": 333.0, "entropy_at_298_K_J_per_mol_K": 486, "strongest_harmonic_infrared_bands_[cm⁻¹,km/mol]": [[389, 240], [418, 33], [433, 113], [2780, 80], [3052, 53]], "atoms_Å": "Nb 0.000 0.000 0.000; C -1.633 -0.979 -3.305; C -1.870 -0.238 -1.997; C -3.231 0.445 -1.977; C -1.651 -1.129 -0.778; H -0.648 -1.443 -3.331; H -2.385 -1.764 -3.421; H -1.716 -0.301 -4.156; H -1.121 0.595 -1.989; H -4.018 -0.308 -2.064; H -3.388 0.999 -1.053; H -3.329 1.138 -2.814; H -2.487 -1.134 -0.083; H -1.351 -2.144 -1.027; Cl 0.934 1.902 -0.911; Cl -1.642 1.222 1.084; Cl 0.959 -0.715 1.917; Cl 1.284 -1.378 -1.349"}}, {"species": "NbCl4", "name": "niobium tetrachloride", "formula": "Cl4Nb", "spin": "doublet", "⟨S²⟩_in_ωB97M-V": 0.753, "starts_relaxed": {"by the learned potential": 16, "by DFT, until clearly higher": 5}, "in_PBE0-D3(BJ)": {"bonds_to_the_centre": [{"ligand": "Cl", "count": 4, "distances_Å": {"Nb–Cl": 2.266}, "bond_order": 1.05, "relaxed_force_constant_N_per_m": 267, "ligand's_intrinsic_charge_e": -0.29}], "angles_degrees": {"Cl–Nb–Cl": [106, 118]}, "centre's_charge_e": {"intrinsic": 1.18, "Bader": 2.12}, "centre's_intrinsic_spin_population": 0.91, "dipole_moment_D": 0.0, "highest_filled_level_eV": -6.36, "orbital_gap_eV": 2.58, "zero_point_energy_kJ_per_mol": 13.0, "entropy_at_298_K_J_per_mol_K": 378, "strongest_harmonic_infrared_bands_[cm⁻¹,km/mol]": [[109, 4], [415, 103], [442, 233]], "atoms_Å": "Nb 0.000 0.000 0.000; Cl 0.593 -2.025 -0.827; Cl -2.192 0.345 0.462; Cl 0.523 1.496 -1.620; Cl 1.076 0.185 1.986"}}, {"species": "iBu", "name": "isobutyl radical", "formula": "C4H9", "smiles": "[CH2]C(C)C", "spin": "doublet", "⟨S²⟩_in_ωB97M-V": 0.753}], "run_times": ["search over shapes, conformers and spins, with the learned potential OrbMol-v2, 3 runs (5 to 18 atoms): 23 to 136 s each on 4 vCPUs (AMD EPYC).", "PBE0-D3(BJ) relaxations and vibrations, in the DFT code (18 atoms): 333 s on 8 vCPUs (AMD EPYC).", "single points in four functionals, with PBE0's charges and bond orders, in the DFT code (18 atoms): 197 s on 8 vCPUs (AMD EPYC).", "PBE0-D3(BJ) relaxations and vibrations, in the DFT code, 2 runs (5 to 13 atoms): 43 to 1,064 s each on 4 vCPUs (AMD EPYC).", "single points in four functionals, with PBE0's charges and bond orders, in the DFT code, 2 runs (5 to 13 atoms): 35 to 100 s each on 4 vCPUs (AMD EPYC).", "PBE0 single points without and with spin–orbit coupling, in the DFT code (18 atoms): 54 s on 8 vCPUs (AMD EPYC).", "CCSD(T) in a triple-zeta basis, and MP2 in a quadruple-zeta one, in the DFT code (18 atoms): 505 s on 32 vCPUs (AMD EPYC).", "PBE0 single points without and with spin–orbit coupling, in the DFT code, 2 runs (5 to 13 atoms): 27 to 57 s each on 4 vCPUs (AMD EPYC).", "CCSD(T) in a triple-zeta basis, and MP2 in a quadruple-zeta one, in the DFT code, 2 runs (5 to 13 atoms): 80 to 465 s each on 8 vCPUs (AMD EPYC).", "PBE0-D3(BJ) single points of the two unrelaxed fragments, in the DFT code (5 atoms): 14 s on 8 vCPUs (AMD EPYC)."]}